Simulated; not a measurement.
{"formula": "CaSnF6", "space_group": "Fm-3m", "property": "orbital make-up of the electronic states", "method": {"name": "r²SCAN, with Löwdin's projections of the states", "program": "our DFT code", "known_error": "In our tests on 61 crystals, our DFT code and VASP agreed within 0.05 eV on a centre and 1 point on a share nine times in ten, but another choice of orbitals often changes a share by 10 to 60% of itself, and typically moves a centre by 0.1 eV, or by 0.3 for an early metal's d and 0.7 for a metal's p."}, "notes": ["Our DFT code projects the states on free atoms' orbitals, made orthogonal by Löwdin's method, and our own script averages over energy, so counts and shares are approximate.", "A shell's centre is the mean energy of the middle 80% of its filled states, over all its element's atoms, and its marks are the means around their 10% and 90% points. Its count includes its share of the bonds, so a formally empty shell has one too.", "What a shell has below the lowest energy that is counted, as in the 2s bands of N, O and F, is left out, so its count can be short.", "Energies are from the valence-band top, and states are counted down to −12 eV, or −17 for Sn 5s. A shell may have gaps between its marks, so its centre is a mean and needn't be a level. Weight in a distant band can pull a mark far out, and the centre too.", "The shares of the highest filled and the lowest empty state are means over any states that are degenerate with them. Those within 0.3 eV can differ, since a flatter band nearby can outweigh that state.", "The empty d shell of Ca is projected on for the shares, and not for the counts.", "The d shell of Ca is wide enough to take in part of the neighbours' states, so its weight in the filled states can be too high.", "These states are calculated without spin–orbit coupling, which would split Sn 5p.", "The remaining notes are on the crystal's structure and ground state.", "The gap of a halide in r²SCAN is typically 25 to 35% too narrow, by our tests."], "caution": "Some of these results are doubtful; see the notes after them.", "structure": {"cell": {"a": 8.427}, "sites": [["Ca", "4a", 0, 0, 0], ["Sn", "4b", 0.5, 0.5, 0.5], ["F", "24e", 0.2664, 0, 0]], "relaxed_in": "r²SCAN", "starting_structure": "a calculated one from the Materials Project"}, "values": {"filled_shells": {"Sn 5s": {"electrons_per_atom": 0.5, "centre_eV": -5.03, "lower_mark_eV": -5.1, "upper_mark_eV": -4.9}, "Sn 5p": {"electrons_per_atom": 0.6, "centre_eV": -2.65, "lower_mark_eV": -3.0, "upper_mark_eV": -1.1}, "F 2p": {"electrons_per_atom": 5.7, "centre_eV": -1.05, "lower_mark_eV": -3.0, "upper_mark_eV": -0.2}}, "shares_within_0.3_eV_of_the_valence_band_top_percent": {"F 2p": 99}, "shares_within_0.3_eV_of_the_conduction_band_bottom_percent": {"Sn 5s": 40, "F 2p": 15, "the rest": 45}, "shares_of_the_highest_filled_state_percent": {"F 2p": 100}, "shares_of_the_lowest_empty_state_percent": {"Sn 5s": 37, "F 2p": 13, "the rest": 50}}, "ground_state": {"method": "r²SCAN", "program": "our DFT code", "energy_above_hull_meV_per_atom": 0, "magnetic_order": "none"}, "notes_on_the_results": {"notes": ["The rest of the states lies in shells that aren't named, such as most elements' outer s, or in no orbital, as between the atoms. At the conduction-band bottom it is so large that the named shells are a poor description. Most metals' empty p shells aren't projected on, so their neighbours' counts and shares take in part of that weight."]}, "run_times": {"this_property": ["Our DFT code, r²SCAN single point with density of states, 2 runs (8 atoms, 5×5×5 k-mesh, 12×12×12 k-mesh for the density of states): 5 s each on 4 vCPUs (AMD EPYC).", "Of these, the runs added for the analysis of the shells used 20 vCPU-seconds.", "Of these, the runs added for the analysis of the band edges used 20 vCPU-seconds."]}}